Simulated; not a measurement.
{"formula": "Ra4GdIr3O12", "space_group": "R-3m", "property": "Mössbauer parameters", "of": {"nucleus": "193Ir"}, "method": {"name": "r²SCAN", "program": "dft", "known_error": "These runs use the DFT code's usual PAW data, as the ground state did."}, "notes": ["The hyperfine field rests on the calculated magnetic order, leaves out its orbital and dipolar parts, which can be as large, and isn't given as a value. It has hardly been tested at this nucleus, and may be several times off.", "Spin–orbit coupling is left out, which can move the gradients at and beside Gd and Ir. In our tests it moved some heavy elements' by next to nothing, and Bi's in Bi₂Se₃ by over half.", "The gradients are those of the magnetic state, whose order, uneven filling of the orbitals or slight distortion can give a site a gradient or an asymmetry that the structure's symmetry forbids.", "The gradient at Ir depends on how its open d shell is filled, which spin–orbit coupling, left out here, can change. In our tests on four salts of Fe with nearly degenerate d orbitals, the splittings were mostly 1.6 to 3 times too large.", "The remaining notes are on the crystal's structure and ground state.", "Nearly all the compounds of Ra from which the hull is built are copies of like elements' compounds, so a missing competing phase is likelier than usual.", "Without a U, r²SCAN can turn an insulating oxide or halide with moments into a metal.", "The magnetic orders were compared without spin–orbit coupling, which is strong on Ir, and can change which is lowest.", "r²SCAN can give a metal moments that are too large, or that the real one lacks, and can choose the wrong order."], "structure": {"cell": {"a": 5.996, "c": 29.537}, "sites": [["Ra", "6c", 0, 0, 0.1291], ["Ra", "6c", 0, 0, 0.2864], ["Gd", "3a", 0, 0, 0], ["Ir", "3b", 0, 0, 0.5], ["Ir", "6c", 0, 0, 0.4141], ["O", "18h", 0.1537, 0.8463, 0.4576], ["O", "18h", 0.1556, 0.8444, 0.6231]], "relaxed_in": "r²SCAN", "starting_structure": "a guess, made by putting other elements into another crystal's structure, with its cell estimated from like compounds, by learned potentials and a fit to DFT's volumes"}, "values": {"sites": {"Ir1": {"isomer_shift_mm_per_s": -0.84, "quadrupole_splitting_mm_per_s": 4.44, "Vzz_1e21_V_per_m2": 28.8, "asymmetry": 0.0, "Vzz_axis": "along c", "contact_hyperfine_field_T": null}, "Ir2": {"isomer_shift_mm_per_s": -0.49, "quadrupole_splitting_mm_per_s": 1.56, "Vzz_1e21_V_per_m2": 10.1, "asymmetry": 0.06, "Vzz_axis": "along c", "contact_hyperfine_field_T": null}}, "mean_isomer_shift_mm_per_s": -0.61}, "ground_state": {"method": "r²SCAN", "program": "dft", "energy_above_hull_meV_per_atom": 0, "magnetic_order": "antiferromagnetic", "kind_of_order_is_decided_in_this_method": false}, "notes_on_the_results": {"notes": ["The parameters are for atoms at rest. Velocities are for the γ ray of 73 keV. The splitting has the sign of eQVzz, for the ground level's tabulated quadrupole moment Q of +751 mb (Stone, IAEA, INDC(NDS)-0833, 2021). A site's number counts its element's sites in the structure's order.", "At Ir1 the calculation gives a contact hyperfine field of zero.", "At Ir2 the calculation gives a contact hyperfine field of size 27.7 T.", "The isomer shift is against Ir metal, from the density at the nucleus by a straight line that is fitted to the measured shifts of 7 sites. So few sites make the known error itself unsure, and five of them are complex ions, which we calculated in salts of our own choice.", "The remaining notes are on the crystal's structure and ground state.", "The crystal's relaxation began in space group C2/m with 20 atoms in the primitive cell, and ended within 0.03 Å of the higher symmetry of space group R-3m.", "The ground state's Fermi level lies about 0.3 eV below a gap of about 0.4 eV, with 4 holes between them for every 40 atoms.", "We don't give the band gap with spin–orbit coupling, which is in doubt."]}, "run_times": {"this_property": ["r²SCAN single point with electric field gradients (40 atoms, 189 k-points, spin-polarised): 8.3 min on 16 vCPUs (Intel Xeon).", "r²SCAN single point with electric field gradients on a coarser k-mesh as a check (40 atoms, 98 k-points, spin-polarised): 1.7 min on 16 vCPUs (Intel Xeon).", "Together these used 2.7 vCPU-hours."]}}